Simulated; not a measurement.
{"formula": "CoIr2Ge4", "space_group": "C2/m", "property": "Bader charges", "method": {"name": "r²SCAN, with Bader's analysis of the density", "program": "our DFT code", "known_error": "In our tests on over 100 crystals, our DFT code's and VASP's mean charges of an element differed by 0.01 e in the median, and by about 0.3 e at most, in perchlorates, where our DFT code's match a calculation with all the electrons."}, "notes": ["Sites are numbered by element in the order of the structure's list, and are given only where an element's atoms differ by 0.05 e or more.", "A Bader charge is not an oxidation state: in a salt it's usually smaller, and in an alloy it also counts how the atoms share the space.", "Our own script averages the atoms' charges, and gives any maximum of the density on a bond between two like atoms of a non-metal or metalloid to those atoms.", "Electrons between the atoms, as in an electride, count as an atom's unless the density has a maximum there.", "The values leave out spin–orbit coupling.", "The remaining notes are on the crystal's structure and ground state.", "r²SCAN puts the magnetic metals Cr, Fe and Co too low in energy beside many of their compounds, so one that has been made can seem unstable, most of all where that element is among its competing phases."], "values": {"mean_charges_e": {"Co": -0.18, "Ir": -0.77, "Ge": 0.43}, "charges_of_unlike_sites_e": {"Ge1": 0.48, "Ge2": 0.38}, "mean_basin_volumes_Å3": {"Co": 11.9, "Ir": 19.6, "Ge": 15.8}}, "structure": {"cell": {"a": 11.805, "b": 3.487, "c": 6.154, "beta": 115.71}, "sites": [["Co", "2a", 0, 0, 0], ["Ir", "4i", 0.2549, 0, 0.3057], ["Ge", "4i", 0.1502, 0, 0.8446], ["Ge", "4i", 0.411, 0, 0.7195]], "relaxed_in": "r²SCAN", "starting_structure": "a calculated one from the Alexandria database"}, "ground_state": {"method": "r²SCAN", "program": "our DFT code", "energy_above_hull_meV_per_atom": 61, "magnetic_order": "none"}, "run_times": {"this_property": ["Our DFT code, r²SCAN single point with Bader charges (7 atoms, 784 k-points): 15 s on 16 vCPUs (AMD EPYC)."]}}